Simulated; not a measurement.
{"formula": "CdZnSeS", "space_group": "P3m1", "property": "Seebeck coefficient against doping and temperature", "of": {"carriers": "holes"}, "method": {"name": "Boltzmann equation at a constant relaxation time, on r²SCAN's bands with spin–orbit coupling", "program": "The DFT code and BoltzTraP2 26.3.1", "known_error": "In our only tests with gaps over 1 eV in r²SCAN, on three oxides and TiCoSb, whose gaps reach 2.2 eV, it fell short of all 14 measured coefficients, typically by a third."}, "notes": ["BoltzTraP2 interpolated the bands from 118 k-points that symmetry leaves distinct, and misses further points near the edges by about 1 meV.", "Each mass is that of one parabolic band with as many holes and the same conductivity or Seebeck coefficient.", "The values without an axis are for grains of all orientations side by side.", "While one sign of carrier conducts, the coefficient depends on how the relaxation time changes with energy, and not on its length. The second set of values has scattering in proportion to the density of states, which in doped crystals missed measurements by more, nearly always falling short, and sometimes had the wrong sign.", "Doping only moves the Fermi level in the static crystal's bands, which is crude at 10²¹ per cm³. Phonon drag and polarons are left out, and whether the crystal can be so doped or so heated isn't calculated.", "The remaining notes are on the crystal's structure and ground state.", "The gap in r²SCAN is typically 20 to 30% too narrow, by our tests."], "caution": "Some of these results are doubtful; see the notes after them.", "values": {"net_doping_per_cm3": [1e+18, 1e+19, 1e+20, 1e+21], "seebeck_coefficient_microvolt_per_K": {"300 K": [473, 285, 144, 53], "600 K": [616, 420, 238, 103], "900 K": [693, 495, 304, 144]}, "seebeck_coefficient_with_scattering_by_density_of_states_microvolt_per_K": {"300 K": [366, 180, 69, 19], "600 K": [505, 311, 145, 50], "900 K": [587, 390, 207, 80]}, "seebeck_coefficient_by_axis_microvolt_per_K": {"a": {"300 K": [462, 275, 139, 52], "600 K": [609, 414, 234, 102], "900 K": [689, 491, 301, 143]}, "c": {"300 K": [522, 330, 162, 55], "600 K": [638, 441, 251, 108], "900 K": [706, 508, 314, 150]}}, "conductivity_over_relaxation_time_1e18_per_ohm_m_s": {"300 K": [0.031, 0.3, 2.5, 22], "600 K": [0.025, 0.25, 2.4, 22], "900 K": [0.023, 0.23, 2.3, 21]}, "conductivity_over_relaxation_time_by_axis_1e18_per_ohm_m_s": {"a": {"300 K": [0.039, 0.37, 2.9, 24], "600 K": [0.029, 0.29, 2.7, 24], "900 K": [0.026, 0.26, 2.6, 24]}, "c": {"300 K": [0.016, 0.16, 1.7, 17], "600 K": [0.017, 0.17, 1.7, 17], "900 K": [0.017, 0.17, 1.7, 17]}}, "undoped_seebeck_coefficient_microvolt_per_K": {"900 K": -704}, "undoped_seebeck_coefficient_with_scattering_by_density_of_states_microvolt_per_K": {"900 K": -908}, "undoped_seebeck_coefficient_by_axis_microvolt_per_K": {"a": {"900 K": -661}, "c": {"900 K": -785}}, "undoped_conductivity_over_relaxation_time_1e18_per_ohm_m_s": {"900 K": 0.0002}, "undoped_conductivity_over_relaxation_time_by_axis_1e18_per_ohm_m_s": {"a": {"900 K": 0.0002}, "c": {"900 K": 0.00021}}, "undoped_carriers_of_each_sign_per_cm3": {"900 K": 1100000000000000.0}, "fermi_level_below_the_valence_band_top_eV": {"300 K": [-0.07, -0.01, 0.07, 0.26], "600 K": [-0.22, -0.1, 0.03, 0.25], "900 K": [-0.4, -0.22, -0.03, 0.22]}, "conductivity_mass_in_electron_masses": {"300 K": [0.9, 0.95, 1.1, 1.3], "600 K": [1.1, 1.1, 1.2, 1.3], "900 K": [1.2, 1.2, 1.2, 1.3]}, "seebeck_mass_in_electron_masses": {"300 K": [0.85, 0.9, 1.2, 1.8], "600 K": [1.3, 1.3, 1.4, 1.9], "900 K": [1.6, 1.6, 1.6, 1.9]}, "highest_power_factor_over_relaxation_time_1e10_W_per_m_K2_s": {"300 K": 6.1, "600 K": 23, "900 K": 45}, "doping_at_that_power_factor_per_cm3": {"300 K": 1e+21, "600 K": 1e+21, "900 K": 1e+21}, "seebeck_coefficient_at_that_power_factor_microvolt_per_K": {"300 K": 53, "600 K": 103, "900 K": 144}, "with_a_coefficient_of_at_least_100_microvolt_per_K": {"highest_power_factor_over_relaxation_time_1e10_W_per_m_K2_s": {"300 K": 6.0}, "doping_at_that_power_factor_per_cm3": {"300 K": 3e+20}, "seebeck_coefficient_at_that_power_factor_microvolt_per_K": {"300 K": 100}}, "gap_of_these_bands_eV": 1.62}, "structure": {"cell": {"a": 4.074, "c": 6.691}, "sites": [["Cd", "1a", 0, 0, 0], ["Zn", "1b", "1/3", "2/3", 0.4852], ["Se", "1a", 0, 0, 0.6043], ["S", "1b", "1/3", "2/3", 0.1374]], "relaxed_in": "r²SCAN", "starting_structure": "a calculated one from the Open Quantum Materials Database"}, "ground_state": {"method": "r²SCAN", "program": "dft", "energy_above_hull_meV_per_atom": 41, "magnetic_order": "none"}, "notes_on_the_results": {"notes": ["The bands have a gap of 1.62 eV, against a gap of 1.70 eV without spin–orbit coupling.", "Within 0.3 eV of their top, the valence bands have maxima at Γ (one valley), at Γ (one valley, 0.08 eV lower) and at Γ (one valley, 0.30 eV lower).", "The undoped values hang on the gap, and the coefficient above all on the assumption that electrons and holes have the same relaxation time. At 900 K they hold only for a perfect crystal, since a real one's defects can outnumber so few carriers. At 900 K the coefficient can be tens of μV/K off, since the sums count no state over 18 kT from the Fermi level. At 300 and 600 K the gap is too wide for the sums to give them.", "The highest power factor is sought among the dopings of 10¹⁷ to 10²¹ per cm³ that give the coefficient the carriers' own sign, and leave the Fermi level within 0.5 eV of the gap. At 300, 600 and 900 K it is still rising at one of those limits. At 300 K its coefficient is under 100 μV/K in size, so the carriers' own conduction of heat would leave a poor thermoelectric."]}, "run_times": {"this_property": ["r²SCAN+SOC single point with band energies, 4 runs (4 atoms, 144 k-points): from 17 s (bands at 18 k-points) to 28 s (bands at 59 k-points) on 4 vCPUs (Intel Xeon), summing to 99 s.", "BoltzTraP2, band interpolation and Boltzmann transport (4 atoms, 12 bands, 118 irreducible k-points): 25 s on 4 vCPUs (AMD EPYC).", "BoltzTraP2, band interpolation and search for valleys (4 atoms, 12 bands, 118 irreducible k-points): 26 s on 4 vCPUs (AMD EPYC).", "Together these used 10 vCPU-minutes."]}}